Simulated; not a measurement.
{"formula": "BaCu6Ge2S8", "space_group": "Pbcm", "property": "point defect", "of": {"defect": "Cu on Ba's site"}, "method": {"name": "HSE06 supercell at one k-point, with the atoms held where r²SCAN left them after a search in PBEsol, and corrected for its size", "program": "VASP 6.6.1, with our DFT code for the band gap and the permittivities, and pydefect 0.10.1 for the correction"}, "notes": ["Charges from +1 to −3 were calculated, in a supercell of 136 atoms whose images lie 12.2 Å apart. There, at one mean-value k-point, away from Γ, VASP relaxed 16 defect structures with PBEsol, and then, with r²SCAN, the best at each charge that the defect held. A relaxation stops, often at its first step in the second functional, once it is predicted to gain under 4 meV more in the first or 8 meV in the second, and that gain is counted. One that runs out of steps may have up to 50 meV left. The size correction (after Kumagai and Oba) uses a static permittivity of 11.2 to 12.6 by axis.", "VASP then ran HSE06 on four of the defect's structures and on the perfect cell, with the atoms held. Those are the states that were stable in r²SCAN or might become so, with any other spin that lay lowest in PBEsol but that neither of the two could hold, and the hybrid hasn't tested any other charge. The valence-band top is the perfect cell's highest level, moved by r²SCAN's step from its k-point to the true top, and the gap of 2.1 eV is HSE06's by our DFT code.", "Only the nearest neighbours are listed, so longer bonds may be left out.", "The remaining notes are on the crystal's structure and ground state.", "r²SCAN puts Cu's and Ag's filled d levels too high, so such a compound's gap is typically 0.6 to 1.1 eV too narrow, and can close."], "caution": "Some of these results are doubtful; see the notes after them.", "values": {"host_band_gap_eV": 2.09, "stable_charges": [0, -1, -3], "transition_levels": [{"charges": "0/-1", "above_valence_band_eV": null, "below_conduction_band_eV": null}, {"charges": "-1/-3", "above_valence_band_eV": 1.95, "below_conduction_band_eV": 0.14}]}, "structure": {"cell": {"a": 6.109, "b": 11.979, "c": 17.485}, "sites": [["Ba", "4d", 0.0693, 0.2281, 0.25], ["Cu", "8e", 0.0517, 0.0042, 0.6285], ["Cu", "8e", 0.4424, 0.5926, 0.5469], ["Cu", "8e", 0.4924, 0.2059, 0.1247], ["Ge", "4c", 0.0082, 0.25, 0], ["Ge", "4d", 0.4566, 0.9573, 0.25], ["S", "4d", 0.1903, 0.4962, 0.25], ["S", "4d", 0.4219, 0.7716, 0.25], ["S", "8e", 0.2251, 0.63, 0.0556], ["S", "8e", 0.2285, 0.1656, 0.584], ["S", "8e", 0.3128, 0.0269, 0.1404]], "relaxed_in": "r²SCAN", "starting_structure": "a calculated one from the Materials Project"}, "ground_state": {"method": "r²SCAN", "program": "our DFT code", "energy_above_hull_meV_per_atom": 24, "magnetic_order": "none"}, "notes_on_the_results": {"notes": ["A carrier is widely spread in the hybrid. In so small a cell its exchange with itself and the size correction then make its level too deep, so that isn't settled. In our tests such acceptors came out 0.15 to 0.35 eV deeper than measured.", "As the Fermi level rises through the gap, the defect's charge goes from 0 to −1, then −3. (0/−1) isn't settled, and came out 0.09 eV above the valence-band top and 2.00 eV below the conduction-band bottom. (−1/−3) lies 1.95 eV above the valence-band top and 0.14 eV below the conduction-band bottom. It takes more than one electron at once (negative U), and there the charge −2 lies 0.51 eV higher. No positive state was found to be stable in the gap.", "Counting from the valence-band top, the study from r²SCAN's energies, in the same gap, has (0/−1) shallow, about 0.09 eV from the valence-band top by a hydrogen-like model; (−1/−3) at 1.95 eV.", "At a charge of −1, it has 3 S at 2.22 to 3.06 Å and 1 Cu at 2.65 Å, where Ba had 8 S at 3.05 to 3.42 Å and 4 Cu at 3.40 to 3.58 Å (of which 4 Cu are now 3.88 to 4.77 Å away and 5 S are now 3.55 to 4.90 Å away), and lies 1.5 Å off the site. At a charge of 0, with one unpaired electron, it has 3 S at 2.20 to 3.12 Å and 1 Cu at 2.61 Å, where Ba had 8 S at 3.05 to 3.42 Å and 4 Cu at 3.40 to 3.58 Å (of which 4 Cu are now 4.01 to 4.83 Å away and 5 S are now 3.57 to 4.98 Å away), and lies 1.6 Å off the site. At a charge of −3, it has 3 S at 2.27 to 2.37 Å and 1 Cu at 2.57 Å, where Ba had 8 S at 3.05 to 3.42 Å and 4 Cu at 3.40 to 3.58 Å (of which 4 Cu are now 3.60 to 4.82 Å away and 5 S are now 3.83 to 4.95 Å away), and lies 1.5 Å off the site, and one S atom has moved 0.9 Å towards the defect's site.", "At a charge of 0 a carrier has a wide orbital, which in so small a cell gains up to 0.05 eV too much by exchange with itself, so it may be bound that much less.", "Where Cu has a partly filled d or f shell, its levels are less sure, since its structures and spins come from semilocal functionals, and a hybrid too can misplace such a shell. That near the conduction-band bottom, and at so high a charge, (−1/−3) may not lie in the gap at all, given the error of the correction for the cell's size."], "on_the_method": {"known_error": "This sort of defect wasn't checked systematically, but donors' levels deeper than 0.1 eV were 0.3 eV from measured ones on average, and anion vacancies' 0.5 eV."}}, "run_times": {"this_property": ["Our DFT code, r²SCAN single point (68 atoms, 8 k-points): 21 s on 16 vCPUs (AMD EPYC).", "Our DFT code, HSE06 single point with band energies (68 atoms, 4 k-points, bands at 3 k-points): 11 min on 32 vCPUs (AMD EPYC).", "Our DFT code, r²SCAN single point with band energies (68 atoms, 20 k-points, bands at 4 k-points): 33 s on 16 vCPUs (AMD EPYC).", "Our DFT code, r²SCAN DFPT Γ-point phonons, permittivity and Born charges with their ground state (68 atoms, 24 k-points, further k-points of its own for the field's response): 22 min on 16 vCPUs (AMD EPYC).", "pydefect, finite-size charge corrections, 27 runs: 2 to 8 s each on 4 vCPUs, summing to 83 s.", "Its runs, timed or not, include those on the perfect crystal, and the semilocal search for the defect's structures."]}}